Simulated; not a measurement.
{"formula": "C8H3Cl2CuNO4", "space_group": "P2_1/c", "property": "relaxed structure and formation energy", "method": {"name": "r²SCAN+rVV10", "program": "dft", "known_error": "On molecular and organic crystals with hydrogen in our tests, none with a Hubbard U, it put 14 formation energies 0.1 eV per atom below their measured enthalpies, and made volumes 5% too small, on average. Its competing phases and elements may have used any of our builds. Put on one zero, their energies agreed within 0.13 meV per atom in nine of ten, but about one magnetic run in fifty ended in another state."}, "notes": ["The hull is built from a list of measured and predicted phases of these elements, in the same method. Most of those were relaxed by a learned potential and then loosely by DFT, which in a few left the potential's cell as it was.", "In our tests the cohesive energies of 22 transition metals missed by 0.4 eV per atom on average, and a compound carries its elements' errors in proportion.", "An organic compound can lie far above the hull and still keep, since its bonds change only over high barriers.", "The groups are judged by their atoms' distances, and leave out bonds to metals.", "A label such as C1 counts that element's sites, in the structure's order.", "The formation energy is relative to fcc Cu, graphite, O₂ molecules, N₂ molecules, H₂ molecules and Cl₂ molecules.", "Our list of phases has no other structure of this formula, so none was compared.", "r²SCAN binds monovalent Cu in oxides too weakly against divalent Cu and the metal, by about 0.1 eV for each Cu atom in our test against measurement. So it makes Cu₂O unstable against CuO and Cu, though the real one is stable. r²SCAN binds monovalent Cu in halides too weakly against divalent Cu and the metal, by 0.3 to 0.5 eV for each Cu atom in our tests against measurement. So it makes the real CuCl, CuBr and CuI unstable, and halides with less Cu too stable.", "Its gap is called direct or indirect in the zone of the magnetic cell, which is twice as large as the crystal's primitive cell and folds its bands.", "Without a U, the gap in r²SCAN+rVV10 of a compound with moments on an open d shell can be several times too narrow.", "r²SCAN+rVV10 can choose the wrong magnetic order, or give one to a crystal that really has none."], "structure": {"cell": {"a": 7.561, "b": 8.051, "c": 16.064, "beta": 95.75}, "sites": [["Cu", "4e", 0.0487, 0.1432, 0.4101], ["C", "4e", 0.0116, 0.0139, 0.1577], ["C", "4e", 0.0667, 0.1842, 0.1653], ["C", "4e", 0.2828, 0.6736, 0.044], ["C", "4e", 0.2998, 0.5757, 0.1251], ["C", "4e", 0.3823, 0.0715, 0.3764], ["C", "4e", 0.3996, 0.1722, 0.4564], ["C", "4e", 0.4341, 0.7252, 0.008], ["C", "4e", 0.467, 0.5279, 0.1619], ["O", "4e", 0.1253, 0.702, 0.0132], ["O", "4e", 0.1549, 0.5441, 0.1546], ["O", "4e", 0.2248, 0.0337, 0.3488], ["O", "4e", 0.255, 0.2002, 0.4873], ["N", "4e", 0.0325, 0.1228, 0.8492], ["H", "4e", 0.0494, 0.7644, 0.3336], ["H", "4e", 0.1378, 0.2172, 0.1118], ["H", "4e", 0.1537, 0.2015, 0.2229], ["Cl", "4e", 0.4166, 0.6541, 0.4196], ["Cl", "4e", 0.4881, 0.0822, 0.754]], "relaxed_in": "r²SCAN+rVV10", "before_relaxation": {"source": "a measured one from the Crystallography Open Database", "space_group": "P2_1/c", "cell": {"a": 7.578, "b": 8.226, "c": 16.758, "beta": 94.34}, "sites": [["Cu", "4e", 0.0497, 0.1496, 0.4128], ["C", "4e", 0.0095, 0.0229, 0.1546], ["C", "4e", 0.0545, 0.1912, 0.1693], ["C", "4e", 0.2839, 0.6741, 0.042], ["C", "4e", 0.2977, 0.5877, 0.1227], ["C", "4e", 0.3865, 0.0881, 0.3768], ["C", "4e", 0.3991, 0.1782, 0.4567], ["C", "4e", 0.4354, 0.7221, 0.0074], ["C", "4e", 0.463, 0.5471, 0.1597], ["O", "4e", 0.1279, 0.6961, 0.0117], ["O", "4e", 0.1518, 0.5572, 0.1515], ["O", "4e", 0.23, 0.0572, 0.3486], ["O", "4e", 0.2546, 0.2048, 0.4865], ["N", "4e", 0.0251, 0.1072, 0.858], ["H", "4e", 0.045, 0.744, 0.311], ["H", "4e", 0.079, 0.249, 0.123], ["H", "4e", 0.156, 0.204, 0.204], ["Cl", "4e", 0.4226, 0.6702, 0.4192], ["Cl", "4e", 0.4782, 0.0535, 0.7501]]}}, "values": {"formation_energy_eV_per_atom": -0.334, "energy_above_hull_meV_per_atom": 354, "cohesive_energy_eV_per_atom": 5.16, "band_gap_eV": 1.12, "gap_is_direct": true, "least_direct_gap_eV": 1.12, "density_g_per_cm3": 2.13, "volume_Å3_per_atom": 12.8, "magnetic_order": "antiferromagnetic", "kind_of_order_is_decided_in_this_method": true, "net_moment_μB_per_formula_unit": 0.0, "covalent_groups_of_non_metals_per_formula_unit": {"C2H3N": 1, "C6Cl2O4": 1}, "dimensions_of_bonding": 1, "is_polar": false, "nearest_neighbours_Å": {"C–H": 1.09, "C–N": 1.15, "C–O": 1.26, "C–C": 1.39, "C–Cl": 1.72, "Cu–O": 1.94}, "neighbours": {"Cu": "4 O (1 at 1.94 and 3 at 1.95 Å) and 1 N at 2.12 Å [CuO₄N square pyramid]", "C1": "1 N at 1.15 Å and 1 C at 1.44 Å (N–C–C 179°)", "C2": "3 H at 1.09 Å and 1 C at 1.44 Å", "C3, C4, C5 and C6": "1 O at 1.26 to 1.27 Å and 2 C at 1.39 to 1.52 Å", "C7 and C8": "2 C at 1.39 to 1.40 Å (119° apart) and 1 Cl at 1.72 Å", "O1, O2, O3 and O4": "1 C at 1.26 to 1.27 Å and 1 Cu at 1.94 to 1.95 Å (C–O–Cu 112 to 113°)", "N": "1 C at 1.15 Å and 1 Cu at 2.12 Å (C–N–Cu 154°)", "H1, H2 and H3": "1 C at 1.09 Å", "Cl1 and Cl2": "1 C at 1.72 Å"}, "shortest_distances_of_other_pairs_Å": {"Cu–Cu": 3.82}, "lowest_mixture_of_other_formulas": [{"formula": "CO2", "space_group": "Pa-3", "share_of_atoms": 0.316, "formation_energy_eV_per_atom": -1.384, "structure_is_from": "the Materials Project"}, {"formula": "C", "share_of_atoms": 0.316}, {"formula": "NH4Cl", "space_group": "P-43m", "share_of_atoms": 0.237, "formation_energy_eV_per_atom": -0.706, "structure_is_from": "the Materials Project"}, {"formula": "Cu3Cl4", "space_group": "I-42m", "share_of_atoms": 0.115, "formation_energy_eV_per_atom": -0.725, "structure_is_from": "OQMD"}, {"formula": "N2", "space_group": "P4_2/mnm", "share_of_atoms": 0.013, "formation_energy_eV_per_atom": -0.047, "structure_is_from": "the Materials Project"}, {"formula": "Cu", "share_of_atoms": 0.003}], "energy_above_that_mixture_meV_per_atom": 354}, "measured": ["Measured at an unlisted temperature: a = 7.578 Å, b = 8.226 Å, c = 16.758 Å and β = 94.34° (Juric et al., RSC Adv., 2016; COD 7225649). The relaxed volume is 6.6% smaller. In the measured cell, the relaxed fractional coordinates put every atom but H within 0.26 Å of its measured place, and every H within 0.57 Å. A measured place of H is often rough, above all where it was found with X-rays, which hardly see H and put it too near the atom that it is bonded to. One C atom's nearest N in the measured crystal lies at 1.12 Å, and in the relaxed one those two lie 1.15 Å apart. Either the calculation or the measurement may be at fault, since published coordinates are often much less sure than the cell."], "notes_on_the_results": {"notes": ["DFT reaches this structure both by itself and after a learned potential has taken the relaxation's first steps. No distortion of lower symmetry was looked for, except any that an order of spins or orbitals brings, so the crystal may be unstable against one.", "Its volume ends 7% smaller than in the measured structure from which it began. The calculation leaves out thermal and zero-point expansion.", "The strongest bonds, judged by their lengths, form chains, and the shortest contact between those is O–H at 2.36 Å. Between atoms other than H it is C–O at 2.98 Å."]}, "run_times": {"relaxation_and_ground_state": ["The learned potential PET-MAD, first guess at the structure, which DFT may not use (76 atoms): 36 s on 4 vCPUs (AMD EPYC).", "r²SCAN+rVV10 single point, 16 runs: from 9 s (76 atoms, 8 k-points, light settings) to 43 s (152 atoms, 4 k-points, spin-polarised, light settings) on 16 vCPUs (AMD EPYC), summing to 6.6 min.", "r²SCAN+rVV10 relaxation, 6 runs (spin-polarised): from 27 s (76 atoms, 12 k-points, 2 steps) to 4.1 min (152 atoms, 24 k-points, 3 steps) on 16 vCPUs (AMD EPYC), summing to 8.8 min.", "r²SCAN+rVV10 single point with band energies, 2 runs (152 atoms, 24 k-points, bands at 27 k-points, spin-polarised): 6.0 to 6.2 min each on 16 vCPUs (AMD EPYC).", "Together these used 7.4 vCPU-hours."]}}